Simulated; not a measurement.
{"formula": "Li2BaCoO4", "space_group": "I-42m", "property": "magnetocrystalline anisotropy and orbital moments", "method": {"name": "r²SCAN with spin–orbit coupling, in the projected form, by second variation", "program": "dft", "known_error": "On insulators with first-row d³ or high-spin d⁵ ions in our tests, it missed the measured anisotropy by up to 0.35 meV per magnetic atom. On eight of those in the DFT code, second variation missed by up to 0.13 meV, which was half of that crystal's measured value, and gave the wrong sign for one with a tiny anisotropy. r²SCAN has no unique form for spins that can tilt. On 60 random magnets with small cells, in the DFT code but with older PAW data and coarser k-meshes, the spin–orbit part in its multicollinear form, which we trust less, differed from the projected form's by a median of 21%, and had the other sign for 6. In the projected form, second variation came within 10% of self-consistent runs for 56 of the 58 of those that had both."}, "notes": ["The anisotropy field is 2K/M, the magnetic hardness is √(K/μ₀M²), and the bound on the energy product is for a coercivity as large as that field.", "The anisotropy is for 0 K, and includes the dipolar energy. We haven't tested the orbital moments against measurements.", "The remaining notes are on the crystal's structure and ground state.", "In our tests on oxides, the gap in r²SCAN with a U missed measured ones by 0.5 eV on average, and was about as often too wide as too narrow.", "r²SCAN+U can choose the wrong magnetic order, or give one to a crystal that really has none."], "caution": "Some of these results are doubtful; see the notes after them.", "structure": {"cell": {"a": 5.397, "c": 7.118}, "sites": [["Li", "4d", 0, 0.5, 0.25], ["Ba", "2a", 0, 0, 0], ["Co", "2b", 0, 0, 0.5], ["O", "8i", 0.1886, 0.1886, 0.3472]], "relaxed_in": "r²SCAN+U (U = 2.3 eV on Co)", "starting_structure": "a calculated one from the Alexandria database"}, "values": {"anisotropy_constant_MJ_per_m3": 0.11, "anisotropy_energy_meV_per_magnetic_atom": 0.069, "easy_axis": "c", "direction_is_clear_of_the_known_error": false, "anisotropy_field_T": 0.48, "magnetic_hardness_parameter": 0.65, "bound_on_the_energy_product_kJ_per_m3": 63, "spin_magnetisation_T": 0.56, "orbital_moments_μB": {"spins along c": {"Co": 0.038, "O": 0.002}, "spins along a": {"Co": 0.038, "O": 0.003}}}, "ground_state": {"method": "r²SCAN+U", "program": "dft", "energy_above_hull_meV_per_atom": 71, "magnetic_order": "ferromagnetic"}, "notes_on_the_results": {"notes": ["Spin–orbit coupling is added to the collinear state by second variation. In r²SCAN the spin moments within atomic spheres are Co 2.99, O 0.38 μB. This calculation leaves out the U, so its moments and gap differ from the ground state's. The magnetic atoms are taken to be those of Co. Without spin–orbit coupling, and on a rough k-mesh, the gap is about 1.3 eV.", "The easy axis comes out as c. Spins at right angles to it, along a, cost 0.069 meV per magnetic atom more, so K = 0.107 MJ/m³, to within about 0.017 from the k-points and their smearing. In our tests on insulators semilocal functionals have missed by as much as this K, so which direction is easiest is in some doubt.", "In meV per magnetic atom, the energy along a less that along c is made of +0.060 from spin–orbit coupling in second variation and +0.009 from the dipolar fields between the atoms (without a sample's shape). Half the change in each element's spin–orbit energy is Li +0.000, Ba +0.073, Co +0.013, O −0.030. That splits what two elements cause together equally between them, and would add up to the first part if second order were exact.", "Orbital moments are means over a site's atoms, projected on orthogonalised (Löwdin) atomic orbitals, in second variation, and positive where parallel to the atom's spin.", "The dipolar part is summed over the spin density of the run without spin–orbit coupling. It leaves out each atom's field on itself, taking an atom to be all the points that lie nearest to it. With touching spheres as the atoms, it would be +0.006 meV per magnetic atom, in place of +0.009.", "In its projected form, r²SCAN sees the spin density only along the direction that is being tested, so a tilt of the spins away from that direction has no exchange field.", "The finest k-mesh has 1,000 points, with a smearing of 0.05 eV. The directions are compared by their free energies at that smearing. The PAW data and the cutoff, of 594 eV, are the defaults of the DFT code."]}, "run_times": {"this_property": ["r²SCAN single point (8 atoms, 5×5×5 k-mesh, spin-polarised): 14 s on 4 vCPUs (Intel Xeon).", "NumPy and SciPy, dipolar sum over the spin density: 5 s on 4 vCPUs (Intel Xeon).", "r²SCAN single point with force-theorem magnetic anisotropy, continued from the converged state (8 atoms, 5×5×5 k-mesh, 10×10×10 k-mesh for the non-self-consistent bands, spin-polarised): 89 s on 4 vCPUs (Intel Xeon).", "Together these used 7.2 vCPU-minutes."]}}